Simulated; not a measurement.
{"title": "Selective deposition: a molecule's loss from a full layer of tBuCOOH [pivalic acid] on bare Cu(111), by H₂O [water]", "notation": "A star marks what is bound to the surface. Where an atom or a bond is called the face's, it may be the layer's.", "scope": "Only a few sorts of loss were searched, and “the by-product” is whatever leaves the layer. The co-reactant has to react within the layer. Any that splits elsewhere on the metal and diffuses in is left out. No other isomer of what leaves was searched.", "series": [{"series": "Selective deposition: a molecule's loss from a layer of tBuCOOH [pivalic acid] on each surface, by H₂O [water]", "what_changes": "the surface"}, {"series": "Selective deposition: a molecule's loss from a layer of each inhibitor on bare Cu(111), by H₂O [water]", "what_changes": "the inhibitor"}, {"series": "Selective deposition: a molecule's loss from a layer of tBuCOOH [pivalic acid] on bare Cu(111), by each co-reactant", "what_changes": "the co-reactant"}], "method": {"slab": "The slab was cut from the bulk crystal, with 4 atomic layers. The lowest 2 are held at the bulk's places. Its pattern was then repeated in a wider cell. It carries a layer of C₅H₉O₂ from tBuCOOH, held by O–Cu bonds (tBuCOOH → C₅H₉O₂* + ½ H₂), with 5 in the cell, or 3.4 per nm². Learned potentials proposed that packing, and it's full by our own criterion. For each sort of loss up to three molecules were tried, from the half that the potential finds better held (or the nearest pairs, for a disulfide), and the easiest is given. A weaker one may go sooner, and the last ones later. For this record DFT relaxed all but the 54 held atoms of the slab's 188 (Cu₁₀₈C₂₅H₄₅O₁₀), in a periodic cell of 13.08 by 13.08 Å at 120° (1.48 nm²) that is 27.5 Å high.", "dft": "Plane-wave PAW DFT, with a cutoff of 540 eV (around which the plane waves fade out), a 2×2 mesh of k-points shifted from Γ by 0.5 and 0.5 of a step, Gaussian smearing of 0.2 eV and a dipole correction. Each gas is one molecule in a box, at the same cutoff. Structures were converged on r²SCAN+rVV10's own forces, to 0.03 eV/Å unless a doubt says otherwise, by our optimiser, in which a learned potential only chooses the next point. Each energy is then a single point with a search for lower electronic states, magnetic ones included. The values in optB88-vdW, rev-vdW-DF2 and RPBE are such single points on r²SCAN+rVV10's structures, and not those methods' own minima or saddles. RPBE has no dispersion term, so can put a state that dispersion binds, as it does a large adsorbed molecule, far too high.", "search_for_poses": "The bound state is the lowest unreacted one that the searches for reactions met, so only places near the reacting sites were tried.", "search_for_reactions": "The sorts of reaction were chosen by rule, from the molecule's groups and the face's sites. Each was searched with the potential PET-MAD (PET-MAD-S 1.6, learned from r²SCAN without spin), with D3(BJ) added, from many docked starts at a few sites of each kind, by climbing from half-made bonds and by driving them. DFT followed the likeliest paths of the likeliest sorts, going by their tops and by how firmly their products are held. A product is its own path's, and a lower one may lie at another site. A saddle has a negative curvature in DFT, and was followed down on both sides. No barrier was searched for between the gas, the bound state and a path's own start. A lower path, or another reaction altogether, may exist.", "warnings": "The optimiser's points go through the program's interface for dynamics, which can warn of a trajectory's energy whenever the search jumps to an unrelated structure. A real change of electronic state at a given structure shows against its single point, and is then listed as a doubt.", "states": "All of these are r²SCAN+rVV10's, unless a key names another method. An atom's number is its place in the cell, and a bonded neighbour is any atom within about 1.3 times the sum of the covalent radii, which at a saddle can be a mere contact. Energies count from the surface before the step, with any arriving gas far away. An imaginary wavenumber is from DFT's curvature along a direction that the optimiser's model gave, so its size is a lower limit. Where a molecule has no bound empty level, its LUMO is a state of its box. A d band's centre is taken from 10 eV below the Fermi level to 5 eV above. The dipole is the whole cell's, and is positive where its positive end is on top. Lists of vibrations hold the other atoms still, and so can give a smaller imaginary one. Positions are those of the molecule and the atoms that hold it, with the vacuum along +z."}, "known_errors": ["This method's transition states missed our check against measurements: r²SCAN+rVV10 put 18 of 19, mostly of small molecules on silicon and metals, lower against the gas than experiments do, and was off by 0.38 eV on average (76% of their mean size, or 3.7 decades in a rate at 250 °C), and rev-vdW-DF2 by 0.30 eV (59%). A second check judged r²SCAN+rVV10's mean errors by pass marks that we fixed beforehand. Its measurements are mostly of small molecules, and its desorptions mostly of weakly bound ones, near 200 K. The 55 free-energy barriers to desorption from metals were 22% off, mostly too high, which passes, but is no better than guessing one value for all (rev-vdW-DF2 was 30% off, mostly too low, and misses). Without Au and Ag r²SCAN+rVV10's error is 32%, which would miss. The 31 on bare oxides and graphite were 18% off, which passes (rev-vdW-DF2 was 29% off, and misses). The 20 prefactors of desorption were 1.5 decades off, mostly too high, which only just passes, but is no better than guessing one value for all. The 16 free-energy barriers to a first reaction on metals were 26% off, mostly too low, which misses (rev-vdW-DF2 was 26% off, mostly too low, and misses). The 14 free-energy barriers to a layer's decomposition on metals were 51% off, mostly too high, which misses, and is no better than guessing one value for all (rev-vdW-DF2 was 50% off, and misses). The worst was four times too high, in a perfect layer that left its fragments no free site, and 3 more layers gave no value. The 10 chances that a precursor reacts at a collision were 4.2 decades off, too high in 8, which misses, and is no better than guessing one value for all (rev-vdW-DF2 was 4.0 decades off, too high in 8, and misses). About half of those references are our estimates from the dose that saturates a face, whereas the calculation is for its best site. The 12 chances that H₂ or CH₄ reacts at a collision with a metal were 1.6 decades off, too high in 12, which passes (rev-vdW-DF2 was 1.0 decades off, too high in 10, and passes). The 43 full layers' densities were 27% off, which misses. On metals the outcome was right for 42 of 43 molecules that react on heating, and 18 of 27 that leave whole, which misses. Another 5 of its slowest cases hadn't ended. No rate was checked for a precursor of Mo, Ru or Hf, on a native oxide, or for any precursor on a layer.", "Outside the rates, energies are electronic ones, extrapolated to no smearing, with no zero-point, thermal or entropy terms and no spin–orbit coupling. They hold for this slab and coverage, and the slab's size wasn't varied for this case.", "The layer is one small, perfect patch, and its neighbours' rearranging adds noise to every energy. A molecule beside a gap, a step or an earlier loss may go much sooner. One that has made further bonds to the face or to its neighbours, which this layer leaves out, may go much later.", "These are calculated steps on ideal slabs, and no forecast of whether or where a film grows, even where the methods agree. A rule that we built on such steps called 22 of 50 published cases of selective deposition rightly (44%), where always saying “no selectivity” gets 25."], "binding": {"value": {"quantity": "adsorption energy, which is negative where it binds. With its sign turned it's the barrier to desorption, if none lies in the way of adsorption", "eV": {"r²SCAN+rVV10": -1.19, "optB88-vdW": -1.04, "rev-vdW-DF2": -0.99, "RPBE": -0.21}, "agreement": "The slab's 3 methods with dispersion agree on the sign, and span 0.20 eV, or 17% of r²SCAN+rVV10's value. RPBE, without dispersion, has the same sign as r²SCAN+rVV10."}, "held_by": "1 bond between its O and the face's Cu and 2 hydrogen bonds between its H and the face's O", "shortest_distances_Å": {"its O to the face's Cu": 2.04, "its H to the face's O": 1.78}, "states": {"the surface alone": {"bonded_neighbours_Å": {"Cu85": "9 Cu at 2.45 to 2.56", "O179": "C177 1.26, Cu84 1.97"}, "bader_charges_e": {"Cu85": 0.03, "O179": -1.23}, "work_function_eV": 4.08, "d_band_centres_from_the_fermi_level_eV": {"Cu85": -2.63}, "dipole_e_Å": 0.72}, "the free molecule": {"bonded_neighbours_Å": {"O189": "H190 0.96, H191 0.96", "H191": "O189 0.96"}, "bader_charges_e": {"O189": -1.13, "H191": 0.57}, "homo_lumo_gap_eV": {"r²SCAN+rVV10": 7.22}}, "the bound molecule": {"bonded_neighbours_Å": {"Cu85": "O189 2.04, 9 Cu at 2.50 to 2.61", "O179": "C177 1.27, Cu84 2.00", "O189": "H191 0.98, H190 0.98, Cu85 2.04", "H191": "O189 0.98"}, "bader_charges_e": {"Cu85": 0.2, "O179": -1.25, "O189": -1.21, "H191": 0.64, "sum over the atoms from the gas": 0.07}, "work_function_eV": 3.9, "dipole_e_Å": 0.87}}, "vibrations": {"method": "r²SCAN+rVV10, harmonic, with imaginary wavenumbers written as negative", "moving_atoms": "H2O3", "zero_point_energy_less_the_reactants_eV": 0.12, "wavenumbers_per_cm": [3535, 3473, 1562, 970, 968, 886, 779, 513, 507, 439, 297, 253, 245, 226, 166]}, "positions_Å": "Cu84 0.68 3.77 12.18; Cu85 2.89 5.06 12.21; C177 -0.67 3.82 14.70; O179 0.46 4.02 14.16; O189 2.91 5.06 14.24; H190 3.72 4.59 14.52; H191 2.13 4.52 14.50"}, "reactions": [{"sort": "the group's replacement by the co-reactant", "equation": "C₅H₉O₂* + H₂O → tBuCOOH + OH*", "reacting_bonds": {"where_the_path's_search_began": "at a Cu atom bonded to nine Cu and one O, for the third molecule that was tried", "bonds_to_form": ["H190–O178"], "bonds_to_break": ["O189–H190"], "pairs_that_the_search_drew_together": ["O189–Cu83"], "bonds_free_to_break_or_stay": ["O178–Cu83", "O179–Cu84"]}, "outcome": "One saddle was found on the path.", "doubts": ["Some of these results are doubtful; see the notes after them."], "values": [{"quantity": "barrier, from the bound molecule to the highest saddle", "eV": {"r²SCAN+rVV10": 0.84, "optB88-vdW": 0.76, "rev-vdW-DF2": 0.76, "RPBE": 0.73}, "agreement": "The slab's 3 methods with dispersion span 0.08 eV, or 10% of r²SCAN+rVV10's value."}, {"quantity": "energy of the highest saddle, from the reactants apart", "eV": {"r²SCAN+rVV10": -0.35, "optB88-vdW": -0.28, "rev-vdW-DF2": -0.22, "RPBE": 0.52}, "agreement": "The slab's 3 methods with dispersion agree on the sign, and span 0.13 eV, or 37% of r²SCAN+rVV10's value. RPBE, without dispersion, has the opposite sign to r²SCAN+rVV10."}, {"quantity": "reaction energy with all the products on the surface, from the reactants apart", "eV": {"r²SCAN+rVV10": -0.39, "optB88-vdW": -0.31, "rev-vdW-DF2": -0.25, "RPBE": 0.48}, "agreement": "The slab's 3 methods with dispersion agree on the sign, and span 0.14 eV, or 36% of r²SCAN+rVV10's value. RPBE, without dispersion, has the opposite sign to r²SCAN+rVV10."}, {"quantity": "reaction energy with the by-product in the gas, from the reactants apart", "eV": {"r²SCAN+rVV10": 0.64, "optB88-vdW": 0.77, "rev-vdW-DF2": 0.51, "RPBE": -1.01}, "agreement": "The slab's 3 methods with dispersion agree on the sign, and span 0.26 eV, or 41% of r²SCAN+rVV10's value. RPBE, without dispersion, has the opposite sign to r²SCAN+rVV10."}, {"quantity": "desorption energy of the by-product, which includes the surface's relaxation afterwards, with no barrier searched for", "eV": {"r²SCAN+rVV10": 1.02, "optB88-vdW": 1.07, "rev-vdW-DF2": 0.76, "RPBE": -1.49}, "agreement": "The slab's 3 methods with dispersion agree on the sign, and span 0.31 eV, or 30% of r²SCAN+rVV10's value. RPBE, without dispersion, has the opposite sign to r²SCAN+rVV10."}], "states": [{"state": "the path's start", "is": "a minimum", "energy_eV": -0.74, "lengths_Å": {"H190–O178": 1.93, "O189–H190": 0.97, "O189–Cu83": 2.14, "O178–Cu83": 3.11, "O179–Cu84": 2.07}, "other_bonds_since_the_reactants": "Cu82–O178 formed"}, {"state": "the saddle", "is": "a saddle", "energy_eV": -0.35, "lengths_Å": {"H190–O178": 1.22, "O189–H190": 1.18, "O189–Cu83": 2.06, "O178–Cu83": 3.4, "O179–Cu84": 2.04}, "angles_deg": {"O189–H190–O178": 178, "Cu83–O178–H190": 37}, "imaginary_wavenumber_per_cm": 308, "bonded_neighbours_Å": {"Cu83": "O189 2.06, 9 Cu at 2.47 to 2.59", "Cu84": "O179 2.04, 9 Cu at 2.49 to 2.61", "O178": "H190 1.22, C177 1.28", "O179": "C177 1.26, Cu84 2.04", "O189": "H191 0.97, H190 1.18, Cu83 2.06", "H190": "O189 1.18, O178 1.22"}, "bader_charges_e": {"Cu83": 0.2, "Cu84": 0.23, "O178": -1.25, "O179": -1.26, "O189": -1.2, "H190": 0.65}, "work_function_eV": 4.04, "dipole_e_Å": 0.76}, {"state": "the path's end", "is": "a minimum", "energy_eV": -0.39, "lengths_Å": {"H190–O178": 1.04, "O189–H190": 1.47, "O189–Cu83": 2.03, "O178–Cu83": 3.44, "O179–Cu84": 2.1}, "bonded_neighbours_Å": {"Cu83": "O189 2.03, 9 Cu at 2.48 to 2.59", "Cu84": "O179 2.10, 9 Cu at 2.49 to 2.61", "O178": "H190 1.04, C177 1.30", "O179": "C177 1.24, Cu84 2.10", "O189": "H191 0.97, Cu83 2.03, Cu98 2.08", "H190": "O178 1.04"}, "bader_charges_e": {"Cu83": 0.21, "Cu84": 0.21, "O178": -1.24, "O179": -1.26, "O189": -1.18, "H190": 0.65}, "work_function_eV": 3.94, "dipole_e_Å": 0.85, "other_bonds_since_the_reactants": "Cu98–O189 formed"}, {"state": "the surface after the step", "is": "a minimum", "lengths_Å": {"O189–Cu83": 1.99}, "bonded_neighbours_Å": {"Cu83": "O189 1.99, 9 Cu at 2.46 to 2.66", "Cu84": "9 Cu at 2.46 to 2.60", "O189": "H191 0.96, Cu98 1.98, Cu83 1.99, Cu94 2.00"}, "bader_charges_e": {"Cu83": 0.23, "Cu84": 0.01, "O189": -1.2}, "work_function_eV": 3.98, "dipole_e_Å": 0.81, "other_bonds_since_the_reactants": "Cu94–O189 and Cu98–O189 formed"}, {"state": "the leaving gas", "is": "a molecule of C₅H₁₀O₂", "lengths_Å": {"H190–O178": 0.97}, "bonded_neighbours_Å": {"O178": "H190 0.97, C177 1.36", "O179": "C177 1.20", "H190": "O178 0.97"}, "bader_charges_e": {"O178": -1.15, "O179": -1.23, "H190": 0.59}, "homo_lumo_gap_eV": {"r²SCAN+rVV10": 5.91}}], "vibrations_at_its_top": {"method": "r²SCAN+rVV10, harmonic, with imaginary wavenumbers written as negative", "moving_atoms": "C5H11O3", "zero_point_energy_less_the_reactants_eV": -0.04, "wavenumbers_per_cm": [3690, 3125, 3123, 3114, 3087, 3078, 3074, 3018, 3000, 2942, 1620, 1568, 1503, 1488, 1476, 1461, 1455, 1442, 1433, 1392, 1376, 1356, 1345, 1247, 1230, 1208, 1042, 1029, 954, 948, 932, 886, 810, 784, 770, 691, 559, 524, 494, 464, 374, 369, 344, 282, 279, 258, 246, 208, 176, 142, 101, 91, 86, 69, 47, 32, -323]}, "positions_Å": {"the saddle": "Cu83 -1.50 2.49 12.13; Cu84 0.66 3.80 12.23; C173 -1.38 6.73 15.41; C174 -0.48 5.59 15.91; C175 -0.84 5.29 17.37; C176 0.99 5.95 15.77; C177 -0.80 4.38 15.03; O178 -1.94 3.83 15.22; O179 0.02 4.01 14.16; H180 -2.43 6.46 15.45; H181 -1.12 7.00 14.38; H182 -1.22 7.62 16.02; H183 -0.69 6.20 17.96; H184 -1.87 4.97 17.46; H185 -0.19 4.51 17.79; H186 1.23 6.33 14.77; H187 1.25 6.72 16.49; H188 1.63 5.08 15.95; O189 -2.26 1.83 13.92; H190 -2.12 2.81 14.56; H191 -1.61 1.21 14.28", "the surface after the step": "Cu83 -1.38 2.52 12.17; Cu84 0.72 3.80 12.09; Cu94 -3.66 3.84 12.18; Cu98 -3.66 1.14 12.16; O189 -2.92 2.47 13.43; H191 -3.10 2.44 14.38"}, "notes_on_the_results": {"doubts": ["The path's start lies 0.45 eV above the adsorbed complex. No path up to it was converged, so a higher saddle may lie there."]}}], "rates": {"about": "Rates are by transition-state theory, from each named method's energies on r²SCAN+rVV10's structures, with a value for each temperature. The spread is the range of the methods' logarithms. rev-vdW-DF2 and optB88-vdW are close kin, so their agreement shows little. Gases are ideal, with their translation, rigid rotation, symmetry number and spin. Calculated vibrations are r²SCAN+rVV10's harmonic ones, of the whole molecule and of the surface's light atoms that it engages. A small imaginary one counts as real, and any under 50 cm⁻¹ is raised to that. Every site is taken to cover 0.2 nm², to match the calculated one, to ignore its neighbours and to trap each molecule that strikes it while it's empty. Desorption follows from that by detailed balance. “At once” marks a constant over kT/h, about 10¹³ s⁻¹, where this theory fails and no spread is given. A reaction's rate is how fast an unreacted site is converted for good, if that were its only reaction. A layer's group that leaves as a molecule counts as lost only once it's in the gas. The rate includes the wait for a molecule, so it can't exceed the collisions, and methods that all reach that limit may still differ on the barrier. Tunnelling, other conformers and a weakly bound molecule's free gliding are left out, so the spread isn't the whole error. These are single steps on an ideal face, and not rates of growth.", "celsius": [150, 250, 350, 450], "gas_pressure_Pa": 10, "log10_collisions_with_a_site_per_second": [4.8, 4.7, 4.7, 4.7], "the_whole_molecule": {"vibrations": "calculated", "entropy_of_adsorption_J_per_mol_K_at_250_C_and_1_bar": -157, "desorption": {"log10_prefactor_per_second_at_250_C": 16.7, "arrhenius_activation_energy_eV_at_250_C": {"r²SCAN+rVV10": 1.08, "rev-vdW-DF2": 0.88, "optB88-vdW": 0.93}, "log10_rate_constant_per_second": {"r²SCAN+rVV10": [3.8, 6.3, 8.0, 9.2], "rev-vdW-DF2": [6.3, 8.3, 9.6, 10.6], "optB88-vdW": [5.6, 7.7, 9.2, 10.2], "spread": [2.5, 2.0, 1.6, 1.4]}}, "log10_share_of_sites_taken_if_it_did_not_react": {"r²SCAN+rVV10": [0.0, -1.6, -3.3, -4.5], "rev-vdW-DF2": [-1.5, -3.5, -4.9, -5.9], "optB88-vdW": [-0.9, -3.0, -4.5, -5.5], "spread": [1.5, 1.9, 1.6, 1.4]}}, "reactions": [{"equation": "C₅H₉O₂* + H₂O → tBuCOOH + OH*", "vibrations": "calculated", "over_its_transition_state_from_the_bound_molecule": {"log10_prefactor_per_second_at_250_C": 13.8, "arrhenius_activation_energy_eV_at_250_C": {"r²SCAN+rVV10": 0.71, "rev-vdW-DF2": 0.63, "optB88-vdW": 0.63}, "log10_rate_constant_per_second": {"r²SCAN+rVV10": [5.3, 6.9, 8.0, 8.8], "rev-vdW-DF2": [6.2, 7.7, 8.6, 9.4], "optB88-vdW": [6.2, 7.6, 8.6, 9.3], "spread": [0.9, 0.8, 0.6, 0.6]}}, "log10_reverse_rate_constant_per_second": {"r²SCAN+rVV10": ["at once", "at once", "at once", "at once"], "rev-vdW-DF2": ["at once", "at once", "at once", "at once"], "optB88-vdW": ["at once", "at once", "at once", "at once"]}, "desorption_of_its_by_product": {"log10_prefactor_per_second_at_250_C": 17.8, "arrhenius_activation_energy_eV_at_250_C": {"r²SCAN+rVV10": 0.98, "rev-vdW-DF2": 0.72, "optB88-vdW": 1.03}, "log10_rate_constant_per_second": {"r²SCAN+rVV10": [6.1, 8.4, 9.9, 10.9], "rev-vdW-DF2": [9.2, 10.9, 12.0, 12.8], "optB88-vdW": [5.5, 7.9, 9.5, 10.6], "spread": [3.7, 3.0, 2.5, 2.2]}}, "log10_chance_that_a_colliding_molecule_reacts_before_it_leaves": {"r²SCAN+rVV10": [-5.8, -4.4, -3.4, -2.7], "rev-vdW-DF2": [-4.3, -3.1, -2.4, -1.9], "optB88-vdW": [-7.4, -5.6, -4.4, -3.6], "spread": [3.1, 2.5, 2.0, 1.7]}, "log10_rate_per_site_per_second": {"r²SCAN+rVV10": [-2.0, 0.4, 1.3, 2.0], "rev-vdW-DF2": [0.5, 1.6, 2.3, 2.7], "optB88-vdW": [-2.6, -0.9, 0.3, 1.1], "spread": [3.1, 2.5, 2.0, 1.6]}}]}, "run_times": ["r²SCAN+rVV10 relaxation, with the learned potential PET-MAD choosing the steps, 6 runs (174 to 191 atoms): 190 to 732 s each on 16 vCPUs (AMD EPYC, Intel Xeon).", "r²SCAN+rVV10 single point, with a search for lower electronic states, 9 runs (174 to 191 atoms): 1,093 to 3,275 s each on 16 vCPUs (AMD EPYC, Intel Xeon).", "r²SCAN+rVV10 relaxation of a molecule in the DFT code, with the learned potential PET-MAD choosing the steps, 2 runs (3 to 17 atoms): 14 to 33 s each on 8 vCPUs (AMD EPYC).", "r²SCAN+rVV10 single point of a molecule in the DFT code, with a search for lower electronic states, 2 runs (3 to 17 atoms): 15 to 30 s each on 8 vCPUs (AMD EPYC).", "search for the step's paths with the learned potential PET-MAD and D3(BJ) (191 atoms): 8,398 s on 32 vCPUs (Intel Xeon).", "r²SCAN+rVV10 search for saddles and their ends in the DFT code, with the learned potential PET-MAD choosing the steps (191 atoms): 6,977 s on 16 vCPUs (Intel Xeon).", "anneals by molecular dynamics, and relaxations with a learned potential, and not DFT (174 atoms): 54 s on one shared H100.", "rev-vdW-DF2 single point of a molecule in the DFT code, with a search for lower electronic states, 2 runs (3 to 17 atoms): 9 to 65 s each on 8 vCPUs (AMD EPYC, Intel Xeon).", "optB88-vdW single point of a molecule in the DFT code, with a search for lower electronic states, 2 runs (3 to 17 atoms): 16 to 64 s each on 8 vCPUs (AMD EPYC, Intel Xeon).", "RPBE single point of a molecule in the DFT code, with a search for lower electronic states, 2 runs (3 to 17 atoms): 6 to 42 s each on 8 vCPUs (AMD EPYC, Intel Xeon).", "rev-vdW-DF2 single point, with a search for lower electronic states (188 atoms): 592 s on 16 vCPUs (AMD EPYC).", "optB88-vdW single point, with a search for lower electronic states (188 atoms): 600 s on 16 vCPUs (AMD EPYC).", "RPBE single point, with a search for lower electronic states (188 atoms): 727 s on 16 vCPUs (Intel Xeon).", "rev-vdW-DF2 single points on 4 structures in the DFT code, with a search for lower electronic states (191 atoms): 2,820 s on 16 vCPUs (AMD EPYC).", "optB88-vdW single points on 4 structures in the DFT code, with a search for lower electronic states (191 atoms): 2,473 s on 16 vCPUs (AMD EPYC).", "RPBE single points on 4 structures in the DFT code, with a search for lower electronic states (191 atoms): 2,737 s on 16 vCPUs (AMD EPYC).", "r²SCAN+rVV10 force constants by finite differences in the DFT code, 9 runs (174 to 191 atoms): 940 to 4,811 s each on 16 vCPUs (AMD EPYC, Intel Xeon).", "r²SCAN+rVV10 force constants by finite differences in the DFT code, 2 runs (3 to 17 atoms): 57 to 1,563 s each on 8 vCPUs (AMD EPYC, Intel Xeon)."]}